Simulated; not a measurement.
{"formula": "BaCoTeO6", "space_group": "C2", "property": "infrared spectrum", "method": {"name": "r²SCAN+U (U = 2.3 eV on Co), from the harmonic vibrations at Γ and the Born charges, with those charges from Berry phases, and with the electronic permittivity in HSE06", "program": "dft", "known_error": "In our tests of r²SCAN on 200 measured infrared and Raman lines of 41 crystals, half of the frequencies were within 1.6% and nine in ten within 7%, soft ones worst, but no intensity was compared with a measurement; none of those tests was on a magnet."}, "notes": ["In our tests HSE06's electronic permittivity was 5% below the measured one in MnO, and 7 to 25% below PBEsol+U's in four oxides.", "By symmetry, the optical modes are 11A + 13B, seen in both Raman and infrared spectra.", "Only a few kinds of bond are examined in naming a mode's motion, so it may also stretch others.", "The lines are at their harmonic, transverse frequencies. Stability away from Γ wasn't calculated. Intensities are areas, averaged over directions and for a mole of the formula as it's written. A relative one has the largest as 100. Brackets give the direction of the field that is absorbed. Only the main shares of the kinetic energy are given.", "The values leave out spin–orbit coupling.", "The remaining notes are on the crystal's structure and ground state.", "The crystal's structure is within 0.1 Å of space group P312.", "In our tests on oxides, the gap in r²SCAN with a U missed measured ones by 0.5 eV on average, and was about as often too wide as too narrow.", "r²SCAN+U can choose the wrong magnetic order, or give one to a crystal that really has none.", "With a U, an order of the d orbitals can distort a crystal far more than it really does."], "caution": "Some of these results are doubtful; see the notes after them.", "values": {"infrared_active_lines": 24, "strongest_line_cm-1": 434, "its_intensity_km_per_mol": 1029, "total_intensity_km_per_mol": 5422, "highest_polar_longitudinal_frequency_cm-1": 720, "lines": [{"frequency_cm-1": 92, "symmetry": "A (∥ b)", "relative_intensity": 7, "raman_active": true, "kinetic_energy": "Ba 67%"}, {"frequency_cm-1": 92, "symmetry": "B (⊥ b)", "relative_intensity": 5, "raman_active": true, "kinetic_energy": "Ba 67%"}, {"frequency_cm-1": 123, "symmetry": "B (⊥ b)", "relative_intensity": 14, "raman_active": true, "kinetic_energy": "Ba 59%, O 27%"}, {"frequency_cm-1": 174, "symmetry": "B (⊥ b)", "relative_intensity": 25, "raman_active": true, "kinetic_energy": "O 97%"}, {"frequency_cm-1": 215, "symmetry": "B (⊥ b)", "relative_intensity": 1, "raman_active": true, "kinetic_energy": "Te 48%, O 26%, Co 21%"}, {"frequency_cm-1": 225, "symmetry": "A (∥ b)", "relative_intensity": 3, "raman_active": true, "kinetic_energy": "O 93%"}, {"frequency_cm-1": 279, "symmetry": "B (⊥ b)", "relative_intensity": 7, "raman_active": true, "kinetic_energy": "O 70%, Co 24%"}, {"frequency_cm-1": 297, "symmetry": "A (∥ b)", "relative_intensity": 0, "raman_active": true, "kinetic_energy": "O 100%"}, {"frequency_cm-1": 317, "symmetry": "B (⊥ b)", "relative_intensity": 41, "raman_active": true, "kinetic_energy": "O 82%, Te 17%"}, {"frequency_cm-1": 324, "symmetry": "A (∥ b)", "relative_intensity": 19, "raman_active": true, "kinetic_energy": "O 71%, Te 26%"}, {"frequency_cm-1": 350, "symmetry": "B (⊥ b)", "relative_intensity": 0, "raman_active": true, "kinetic_energy": "Co 64%, Te 26%"}, {"frequency_cm-1": 371, "symmetry": "A (∥ b)", "relative_intensity": 0, "raman_active": true, "kinetic_energy": "Co 53%, O 33%"}, {"frequency_cm-1": 429, "symmetry": "B (⊥ b)", "relative_intensity": 90, "raman_active": true, "kinetic_energy": "O 93%", "motion": "stretches Co–O"}, {"frequency_cm-1": 434, "symmetry": "A (∥ b)", "relative_intensity": 100, "raman_active": true, "kinetic_energy": "O 88%", "motion": "stretches Co–O"}, {"frequency_cm-1": 508, "symmetry": "B (⊥ b)", "relative_intensity": 64, "raman_active": true, "kinetic_energy": "O 90%", "motion": "stretches Co–O"}, {"frequency_cm-1": 519, "symmetry": "A (∥ b)", "relative_intensity": 34, "raman_active": true, "kinetic_energy": "O 97%", "motion": "stretches Co–O"}, {"frequency_cm-1": 576, "symmetry": "B (⊥ b)", "relative_intensity": 4, "raman_active": true, "kinetic_energy": "O 96%", "motion": "stretches Te–O"}, {"frequency_cm-1": 577, "symmetry": "A (∥ b)", "relative_intensity": 31, "raman_active": true, "kinetic_energy": "O 90%", "motion": "stretches Te–O"}, {"frequency_cm-1": 598, "symmetry": "B (⊥ b)", "relative_intensity": 2, "raman_active": true, "kinetic_energy": "O 93%", "motion": "stretches Te–O and Co–O"}, {"frequency_cm-1": 611, "symmetry": "A (∥ b)", "relative_intensity": 3, "raman_active": true, "kinetic_energy": "O 100%", "motion": "stretches Co–O"}, {"frequency_cm-1": 652, "symmetry": "B (⊥ b)", "relative_intensity": 59, "raman_active": true, "kinetic_energy": "O 66%, Co 24%", "motion": "stretches Co–O and Te–O"}, {"frequency_cm-1": 689, "symmetry": "B (⊥ b)", "relative_intensity": 6, "raman_active": true, "kinetic_energy": "O 94%", "motion": "stretches Te–O"}, {"frequency_cm-1": 696, "symmetry": "A (∥ b)", "relative_intensity": 3, "raman_active": true, "kinetic_energy": "O 98%", "motion": "stretches Te–O"}, {"frequency_cm-1": 703, "symmetry": "A (∥ b)", "relative_intensity": 9, "raman_active": true, "kinetic_energy": "O 96%", "motion": "stretches Te–O"}]}, "structure": {"cell": {"a": 5.086, "b": 8.734, "c": 5.837, "beta": 90.56}, "sites": [["Ba", "2a", 0, 0, 0], ["Co", "2b", 0, 0.6698, 0.5], ["Te", "2b", 0, 0.3325, 0.5], ["O", "4c", 0.1124, 0.5029, 0.6855], ["O", "4c", 0.1875, 0.8032, 0.685], ["O", "4c", 0.1967, 0.1903, 0.6862]], "relaxed_in": "r²SCAN+U (U = 2.3 eV on Co)", "starting_structure": "a calculated one from the Alexandria database"}, "ground_state": {"method": "r²SCAN+U", "program": "dft", "energy_above_hull_meV_per_atom": 3, "magnetic_order": "antiferromagnetic"}, "notes_on_the_results": {"notes": ["The second strongest line, at 429 cm⁻¹, is 90% as strong as the strongest, so a small error could make them change places.", "The Born charges, as means over directions and each element's atoms, are 3.01 for Ba, 2.77 for Co, 4.83 for Te and −1.77 for O. A line's dipole needn't follow from the mean Born charges, since their principal values run from 2.52 to 3.98 for Ba, from 1.46 to 3.76 for Co, from 2.03 to 6.34 for Te and from −2.96 to −0.85 for O.", "The remaining notes are on the crystal's structure and ground state.", "The crystal's relaxation began in space group P312 with 9 atoms in the primitive cell, and didn't keep that symmetry."]}, "run_times": {"this_property": ["r²SCAN+U finite-difference Γ-point phonons with their ground state (18 atoms, 72 k-points, spin-polarised): 26 min on 16 vCPUs (Intel Xeon).", "r²SCAN+U single point with Berry-phase polarisation, 28 runs (18 atoms, 96 k-points, spin-polarised): 20 to 77 s each on 16 vCPUs (Intel Xeon), summing to 20 min.", "HSE06 single point (18 atoms, 24 k-points, spin-polarised): 5.2 min on 16 vCPUs (Intel Xeon).", "HSE06 DFPT permittivity and Born charges with their ground state (18 atoms, 24 k-points, further k-points of its own for the field's response, spin-polarised): 6.0 min on 32 vCPUs (Intel Xeon).", "Together these used 17 vCPU-hours."]}}